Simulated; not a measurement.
{"series": "The Σ9 (221)[1-10] symmetric tilt boundary in rock salt crystals", "what_changes": "the crystal", "about": "These values are gathered from the members' own records, and the series may have further members that aren't given here. A pair of members is compared in the methods that have both. The methods disagree on it if two put it in opposite orders, each by more than any stated margin, and it's otherwise too close to tell if one is within that margin. Signs are counted likewise. A percentage is null where the mean size is within the margin. Agreement between methods doesn't show that they're right.", "quantities": [{"quantity": "the boundary's energy, in J/m²", "methods_and_checks": [{"for": ["MgO"], "about": "DFT at 0 K in the DFT code, on the lowest form that a search with potentials found, but for any that was set aside. r²SCAN relaxed it, and HSE06 and PBEsol are single points, scaled to their own bulk volumes. The boundary has the crystal's own composition. The parted faces keep the boundary's repeat, or a small multiple of it, with no larger reconstruction, and may keep part of the boundary. A larger repeat or a further search may find a weaker cut. Too few measurements could be compared to pass or fail our energies of oxides' boundaries. The mean error of r²SCAN was 0.83 J/m² for 2 loosely measured polycrystals, MgO and Al₂O₃ (45% of their size). Two or three ordered boundaries stood for each."}, {"for": ["TaC"], "about": "DFT at 0 K in the DFT code, on the lowest form that a search with potentials found, but for any that was set aside. r²SCAN relaxed it, and PBEsol and RPBE are single points, scaled to their own bulk volumes. The boundary has the crystal's own composition. The parted faces keep the boundary's repeat, or a small multiple of it, with no larger reconstruction, and may keep part of the boundary. A larger repeat or a further search may find a weaker cut. Our energies of conducting compounds' boundaries have no lab check, as we found no usable measurement."}, {"for": ["TiN", "ZrN"], "about": "DFT at 0 K in the DFT code, on the lowest form that a search with potentials found, but for any that was set aside. r²SCAN relaxed it, and PBEsol and RPBE are single points, scaled to their own bulk volumes. The boundary has the crystal's own composition. The parted faces keep the boundary's repeat, with no larger reconstruction, and may keep part of the boundary. A larger repeat or a further search may find a weaker cut. Our energies of conducting compounds' boundaries have no lab check, as we found no usable measurement."}], "members": [{"member": "MgO", "r²SCAN": 2.302, "HSE06": 2.241, "PBEsol": 2.165}, {"member": "TaC", "r²SCAN": 2.394, "PBEsol": 2.423, "RPBE": 2.191}, {"member": "TiN", "r²SCAN": 2.4, "PBEsol": 2.474, "RPBE": 1.982}, {"member": "ZrN", "r²SCAN": 2.142, "PBEsol": 2.426, "RPBE": 1.965}], "agreement": {"margin": 0.02, "all methods": {"on_each_member's_sign": {"agree": 4, "disagree": 0}, "on_each_pair's_order": {"agree": 2, "disagree": 2, "too_close_to_tell": 2}}, "PBEsol against r²SCAN": {"on_each_member's_sign": {"agree": 4, "disagree": 0}, "on_each_pair's_order": {"agree": 3, "disagree": 1, "too_close_to_tell": 2}, "mean_difference": 0.0625, "mean_absolute_difference_as_percent_of_the_mean_size": 5.7, "mean_absolute_difference_in_changes_between_members_as_percent_of_their_mean_size": 151.0}, "RPBE against r²SCAN": {"on_each_member's_sign": {"agree": 3, "disagree": 0}, "on_each_pair's_order": {"agree": 1, "disagree": 0, "too_close_to_tell": 2}, "mean_difference": -0.266, "mean_absolute_difference_as_percent_of_the_mean_size": 11.5, "mean_absolute_difference_in_changes_between_members_as_percent_of_their_mean_size": 93.4}}}, {"quantity": "the work of separation, in J/m²", "methods_and_checks": [{"for": ["MgO"], "about": "DFT at 0 K in the DFT code, on the lowest form that a search with potentials found, but for any that was set aside. r²SCAN relaxed it, and HSE06 and PBEsol are single points, scaled to their own bulk volumes. The boundary has the crystal's own composition. The parted faces keep the boundary's repeat, or a small multiple of it, with no larger reconstruction, and may keep part of the boundary. A larger repeat or a further search may find a weaker cut. Too few measurements could be compared to pass or fail our energies of oxides' boundaries. The mean error of r²SCAN was 0.83 J/m² for 2 loosely measured polycrystals, MgO and Al₂O₃ (45% of their size). Two or three ordered boundaries stood for each."}, {"for": ["TaC"], "about": "DFT at 0 K in the DFT code, on the lowest form that a search with potentials found, but for any that was set aside. r²SCAN relaxed it, and PBEsol and RPBE are single points, scaled to their own bulk volumes. The boundary has the crystal's own composition. The parted faces keep the boundary's repeat, or a small multiple of it, with no larger reconstruction, and may keep part of the boundary. A larger repeat or a further search may find a weaker cut. Our energies of conducting compounds' boundaries have no lab check, as we found no usable measurement."}, {"for": ["TiN", "ZrN"], "about": "DFT at 0 K in the DFT code, on the lowest form that a search with potentials found, but for any that was set aside. r²SCAN relaxed it, and PBEsol and RPBE are single points, scaled to their own bulk volumes. The boundary has the crystal's own composition. The parted faces keep the boundary's repeat, with no larger reconstruction, and may keep part of the boundary. A larger repeat or a further search may find a weaker cut. Our energies of conducting compounds' boundaries have no lab check, as we found no usable measurement."}], "members": [{"member": "MgO", "r²SCAN": 2.19, "HSE06": 1.95, "PBEsol": 2.05}, {"member": "TaC", "r²SCAN": 4.27, "PBEsol": 4.6, "RPBE": 3.51}, {"member": "TiN", "r²SCAN": 2.82, "PBEsol": 2.95, "RPBE": 1.96}, {"member": "ZrN", "r²SCAN": 3.04, "PBEsol": 3.34, "RPBE": 2.44}], "agreement": {"margin": 0.04, "all methods": {"on_each_member's_sign": {"agree": 4, "disagree": 0}, "on_each_pair's_order": {"agree": 6, "disagree": 0}}, "PBEsol against r²SCAN": {"on_each_member's_sign": {"agree": 4, "disagree": 0}, "on_each_pair's_order": {"agree": 6, "disagree": 0}, "mean_difference": 0.155, "mean_absolute_difference_as_percent_of_the_mean_size": 7.3, "mean_absolute_difference_in_changes_between_members_as_percent_of_their_mean_size": 24.5}, "RPBE against r²SCAN": {"on_each_member's_sign": {"agree": 3, "disagree": 0}, "on_each_pair's_order": {"agree": 3, "disagree": 0}, "mean_difference": -0.74, "mean_absolute_difference_as_percent_of_the_mean_size": 21.9, "mean_absolute_difference_in_changes_between_members_as_percent_of_their_mean_size": 17.9}}}, {"quantity": "the excess volume, in Å³/Å²", "methods_and_checks": [{"for": ["MgO"], "about": "DFT at 0 K in the DFT code, on the lowest form that a search with potentials found, but for any that was set aside. r²SCAN relaxed it, and HSE06 and PBEsol are single points, scaled to their own bulk volumes. The boundary has the crystal's own composition. The parted faces keep the boundary's repeat, or a small multiple of it, with no larger reconstruction, and may keep part of the boundary. A larger repeat or a further search may find a weaker cut. Too few measurements could be compared to pass or fail our energies of oxides' boundaries. The mean error of r²SCAN was 0.83 J/m² for 2 loosely measured polycrystals, MgO and Al₂O₃ (45% of their size). Two or three ordered boundaries stood for each."}, {"for": ["TaC"], "about": "DFT at 0 K in the DFT code, on the lowest form that a search with potentials found, but for any that was set aside. r²SCAN relaxed it, and PBEsol and RPBE are single points, scaled to their own bulk volumes. The boundary has the crystal's own composition. The parted faces keep the boundary's repeat, or a small multiple of it, with no larger reconstruction, and may keep part of the boundary. A larger repeat or a further search may find a weaker cut. Our energies of conducting compounds' boundaries have no lab check, as we found no usable measurement."}, {"for": ["TiN", "ZrN"], "about": "DFT at 0 K in the DFT code, on the lowest form that a search with potentials found, but for any that was set aside. r²SCAN relaxed it, and PBEsol and RPBE are single points, scaled to their own bulk volumes. The boundary has the crystal's own composition. The parted faces keep the boundary's repeat, with no larger reconstruction, and may keep part of the boundary. A larger repeat or a further search may find a weaker cut. Our energies of conducting compounds' boundaries have no lab check, as we found no usable measurement."}], "members": [{"member": "MgO", "r²SCAN": 0.59}, {"member": "TaC", "r²SCAN": 0.29}, {"member": "TiN", "r²SCAN": 0.6}, {"member": "ZrN", "r²SCAN": 0.57}]}]}